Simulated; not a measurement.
{"formula": "InSb", "space_group": "F-43m", "property": "the elastic constants, and the bulk, shear and Young's moduli", "method": {"name": "small strains, starting from the crystal as relaxed in PBEsol", "program": "our DFT code", "run_in": "PBEsol", "as_run": ["Our DFT code strained the relaxed crystal, in PBEsol."], "in_general": "The cell is strained slightly along each independent direction, its atoms are relaxed, and the elastic constants are read from the stresses, in the ground state's own method and magnetic order. The moduli are Hill's means for a dense polycrystal at 0 K. They say how a perfect crystal gives at first, and nothing of when it yields or breaks. Our DFT code, VASP or ABINIT gives the forces and stresses, and our own scripts fit the constants to them. Outside our DFT code they also relax the atoms, and they correct VASP's stress for its cutoff."}, "notes": ["Our DFT code strained the relaxed crystal, in PBEsol."], "values": {"bulk_modulus_in_GPa": 43, "shear_modulus_in_GPa": 21, "Young's_modulus_in_GPa": 54}, "structure": {"cell": {"a": 6.519}, "sites": [["In", "4a", 0, 0, 0], ["Sb", "4c", 0.25, 0.25, 0.25]], "relaxed_in": "PBEsol", "starting_structure": "a measured one from the Crystallography Open Database"}, "notes_on_the_results": {"notes": ["Elastic constants in GPa (atoms relaxed under strains of about 2%): C₁₁ = 61.2, C₁₂ = 33.5, C₄₄ = 27.5.", "A polycrystal, by Hill's mean: bulk modulus 42.7 GPa, shear modulus 20.9 GPa, Young's modulus 53.9 GPa, Poisson's ratio 0.29."]}, "run_times": {"this_calculation": ["Our DFT code, PBEsol relaxation in a fixed cell for the elastic constants, 2 runs (2 atoms, 18×18×18 k-mesh, 3 steps): 20 s each on 16 vCPUs (Intel Xeon)."]}}